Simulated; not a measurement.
{"series": "Ti adatoms on faces of Co", "what_changes": "the face", "about": "These values are gathered from the members' own records, and the series may have further members that aren't given here. A pair of members is compared in the methods that have both. The methods disagree on it if two put it in opposite orders, each by more than any stated margin, and it's otherwise too close to tell if one is within that margin. Signs are counted likewise. A percentage is null where the mean size is within the margin. Agreement between methods doesn't show that they're right.", "quantities": [{"quantity": "barrier for hopping, in the easiest direction, in eV", "methods_and_checks": ["Plane-wave PAW in the DFT code. Sites and paths were searched on a learned potential that was corrected to each member's first method, and were converged in every semilocal one, while any hybrid's values are single points. A barrier for hopping is the highest saddle on the lowest route that was found from the adatom's lowest site to a copy of it, less that site's energy. On flat faces, mostly of metals, r²SCAN+rVV10's barriers have a median error of 26% against 87 measurements, which misses our mark of 20%."], "members": [{"member": "Co(0001)", "RPBE": 0.182, "r²SCAN+rVV10": 0.115}, {"member": "Co(10-10)", "RPBE": 0.079, "r²SCAN+rVV10": 0.104}, {"member": "fcc Co(100)", "RPBE": 0.37, "r²SCAN+rVV10": 0.275}, {"member": "fcc Co(111)", "RPBE": 0.174, "r²SCAN+rVV10": 0.087}], "agreement": {"margin": 0.02, "r²SCAN+rVV10 against RPBE": {"on_each_member's_sign": {"agree": 4, "disagree": 0}, "on_each_pair's_order": {"agree": 3, "disagree": 0, "too_close_to_tell": 3}, "mean_difference": -0.056, "mean_absolute_difference_as_percent_of_the_mean_size": 34.0, "mean_absolute_difference_in_changes_between_members_as_percent_of_their_mean_size": 43.1}}}, {"quantity": "adsorption energy, in eV", "methods_and_checks": ["Plane-wave PAW in the DFT code. Sites and paths were searched on a learned potential that was corrected to each member's first method, and were converged in every semilocal one, while any hybrid's values are single points. An adsorption energy is from the clean slab and the free atom, and is negative where the atom binds. Against 26 measured adsorption energies of metal atoms, nearly all on metals, r²SCAN+rVV10's median error is 26% (0.53 eV; always guessing the measured median gives 15%), and it binds too strongly in 21. That misses our mark of 10%."], "members": [{"member": "Co(0001)", "RPBE": -4.792, "r²SCAN+rVV10": -4.983}, {"member": "Co(10-10)", "RPBE": -5.107, "r²SCAN+rVV10": -5.2}, {"member": "fcc Co(100)", "RPBE": -4.865, "r²SCAN+rVV10": -4.445}, {"member": "fcc Co(111)", "RPBE": -4.893, "r²SCAN+rVV10": -5.174}], "agreement": {"margin": 0.02, "r²SCAN+rVV10 against RPBE": {"on_each_member's_sign": {"agree": 4, "disagree": 0}, "on_each_pair's_order": {"agree": 5, "disagree": 1}, "mean_difference": -0.0363, "mean_absolute_difference_as_percent_of_the_mean_size": 5.0, "mean_absolute_difference_in_changes_between_members_as_percent_of_their_mean_size": 226.2}}}]}